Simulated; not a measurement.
{"conductor": "Nb (bcc)", "boundary": "Σ11 (554)/(-1-18)[1-10] asymmetric tilt boundary", "disorientation_deg": 50.5, "series": ["The resistance of grain boundaries in Nb (bcc): the misorientation of the (113) twin, on other planes through [1-10]", "The resistance of the Σ11 (554)/(-1-18)[1-10] asymmetric tilt boundary in cubic conductors"], "method": "Landauer transmission at zero bias between two semi-infinite perfect crystals, from plane-wave PAW DFT in our DFT code, in r²SCAN, PBEsol and LAK (the meta-GGA of Lebeda, Aschebrock and Kümmel), all on one structure. The junction's potential comes from a slab of 136 atoms, with about 15 Å or more of each crystal, k-points that span 38 Å or more, a Gaussian smearing of 0.1 eV and no search for lower electronic states. Each crystal's potential comes from a bulk run of its own. The plane waves fade out smoothly around 330 eV in r²SCAN, 300 eV in PBEsol and 570 eV in LAK. The conductance per area, G, is averaged over the electrons' energies at 300 K, with the atoms at rest, and is summed over 199 inequivalent k-points in r²SCAN, which the program refined. With G₁ and G₂ the perfect crystals' ballistic conductances, the specific resistance is 1/G − (1/G₁ + 1/G₂)/2, a formula that takes the arriving electrons' directions to be randomised. 1 fΩ m² is 10⁻¹⁵ Ω m². In r²SCAN, PBEsol and LAK we left out the program's second self-consistent run, at 300 K and on refined k-points.", "structure_found_by": "The clean boundary is flat, ordered and at 0 K. 5,476 trials on interatomic potentials, ranked by the learned potential PET-MAD, proposed its forms. r²SCAN relaxed the best in a periodic bicrystal, whose boundaries are about 13 Å apart, and this is the lowest that ended soundly, or the simplest that ties with it. It was then set between two perfect crystals at r²SCAN's lattice, which were held at the offset of that bicrystal's grains, and r²SCAN relaxed the 25 Å between them again, in a slab with about 7 Å or more of each.", "tests": "On 15 ordered grain boundaries in 11 conductors, 25 Å of each crystal in the slab changed the resistance by at most 0.5%. Relaxing a region about 10 Å thicker around each of those boundaries changed its resistance by at most 2%. As a second code, SIESTA with TBtrans repeated 200 of our smaller ordered boundaries in PBEsol, on the same structures and by the same formula. Of those, 95 had a guest, and 183 were drawn at random. It gave no result on 2 more. Our DFT code's whole resistance differed from SIESTA's by a median 1.3%, and by at most 20%.", "lab_check": "This method missed its lab check. As a share of what measured polycrystals show for each boundary crossed, which is itself uncertain by up to twofold, the median resistance of clean coincidence boundaries was about 90% in Al, 20% in Cu and 20% in Ni. Against less certain measurements it was about 50% in Au and 80% in Mo. Aluminium's coherent twin resisted 9 times as much as in its one measurement, in each of two programs. Earlier studies by this method missed too, as real boundaries in bulk metals resisted more than the calculated ones.", "doubts": ["Some of these results are doubtful; see the notes after them."], "results": {"r²SCAN": {"specific_resistance_fOhm_m2": 0.682, "conductance_per_fOhm_m2": 0.8277, "perfect_crystal's_ballistic_conductance_per_fOhm_m2": {"lower grain": 1.88, "upper grain": 1.93}, "percent_of_channels_reflected": {"lower grain": 55.9, "upper grain": 57.0}, "percent_that_must_reflect_for_want_of_a_channel_at_the_same_wavevector_of_this_cell": {"lower grain": 9.0, "upper grain": 11.0}, "program's_estimate_of_the_k_sum's_error_in_the_conductance_percent": 0.6}, "PBEsol": {"specific_resistance_fOhm_m2": 0.657, "conductance_per_fOhm_m2": 0.8497, "perfect_crystal's_ballistic_conductance_per_fOhm_m2": {"lower grain": 1.9, "upper grain": 1.95}, "percent_of_channels_reflected": {"lower grain": 55.3, "upper grain": 56.4}, "percent_that_must_reflect_for_want_of_a_channel_at_the_same_wavevector_of_this_cell": {"lower grain": 9.0, "upper grain": 11.0}, "program's_estimate_of_the_k_sum's_error_in_the_conductance_percent": 0.5}, "LAK": {"specific_resistance_fOhm_m2": 0.714, "conductance_per_fOhm_m2": 0.802, "perfect_crystal's_ballistic_conductance_per_fOhm_m2": {"lower grain": 1.85, "upper grain": 1.9}, "percent_of_channels_reflected": {"lower grain": 56.6, "upper grain": 57.8}, "percent_that_must_reflect_for_want_of_a_channel_at_the_same_wavevector_of_this_cell": {"lower grain": 9.0, "upper grain": 12.0}, "program's_estimate_of_the_k_sum's_error_in_the_conductance_percent": 0.5}}, "range_across_methods_as_percent_of_their_mean": 8.3, "resistivity_that_one_such_boundary_across_a_line_every_10_nm_would_add_uOhm_cm": {"r²SCAN": 6.82, "PBEsol": 6.57, "LAK": 7.14}, "copper_calculated_likewise": {"boundary": "Σ5 (210)[001] symmetric tilt boundary", "specific_resistance_fOhm_m2": {"r²SCAN": 0.142, "PBEsol": 0.14, "LAK": 0.146}, "this_boundary's_over_that": {"r²SCAN": 4.8, "PBEsol": 4.7, "LAK": 4.9}}, "the_boundary": {"about": "In r²SCAN, for the clean boundary in the periodic bicrystal. A bond joins atoms within 3.99 Å. An atom is disturbed if its neighbours lie, as a root mean square, over a tenth of the shortest bond from their places in either grain.", "lattice_constants_A": [3.303, 3.303, 3.303], "energy_J_m2": 1.238, "excess_volume_A3_per_A2": 0.11, "repeat's_area_A2": 44.3, "the_boundary's_plane_is": "no mirror or glide plane", "disturbed_atoms_per_nm2": 31.6, "net_bonds_missing_per_nm2": 0.0, "shortest_distances_A": {"bicrystal": {"Nb–Nb": 2.49}, "bulk": {"Nb–Nb": 2.86}}}, "its_electrons": {"method": "r²SCAN", "percent_reflected_at_0.15_eV_below_the_Fermi_level_at_it_and_0.15_eV_above": [58, 56, 55], "least_and_most_Bader_charge_e": {"between_the_crystals": {"Nb": [-0.28, 0.2]}, "in_the_lower_crystal": {"Nb": 0.0}}}, "structure": {"repeat_in_the_plane_A": [[4.6718, 0.0, 0.0], [-2.3359, 9.4884, 0.0]], "lower_crystal": {"fills_the_heights_below_A": -0.06, "vectors_A": [[-4.6718, 0.0, 0.0], [-2.3359, -9.4884, 0.0], [2.3359, 4.0254, 0.4066]], "atoms_A": [["Nb", 2.336, 2.732, 5.836]]}, "atoms_between_A": [["Nb", 2.336, 3.302, 0.128], ["Nb", 0.0, 7.347, 0.544], ["Nb", 0.0, 1.864, 0.948], ["Nb", 2.336, 5.898, 1.345], ["Nb", 2.336, 0.428, 1.789], ["Nb", 0.0, 4.456, 2.154], ["Nb", 2.336, 8.476, 2.603], ["Nb", 2.336, 3.018, 2.977], ["Nb", 0.0, 7.032, 3.416], ["Nb", 0.0, 1.583, 3.82], ["Nb", 2.336, 5.579, 4.198], ["Nb", 2.336, 0.138, 4.657], ["Nb", 0.0, 4.156, 5.016], ["Nb", 2.336, 8.155, 5.43], ["Nb", 2.336, 2.741, 5.826], ["Nb", 0.0, 6.682, 6.249], ["Nb", 0.0, 1.325, 6.664], ["Nb", 2.336, 5.227, 7.085], ["Nb", 0.0, 9.344, 7.431], ["Nb", 0.0, 3.842, 7.949], ["Nb", 2.336, 7.859, 8.174], ["Nb", 2.336, 2.451, 8.726], ["Nb", 0.0, 6.36, 9.071], ["Nb", 0.0, 1.027, 9.482], ["Nb", 2.336, 4.909, 10.151], ["Nb", 0.0, 9.058, 10.18], ["Nb", 2.336, 7.681, 10.793], ["Nb", 0.0, 3.453, 10.899], ["Nb", 2.336, 2.072, 11.7], ["Nb", 0.0, 6.035, 11.786], ["Nb", 0.0, 0.501, 12.295], ["Nb", 0.0, 8.745, 13.116], ["Nb", 2.336, 6.892, 13.175], ["Nb", 0.0, 2.619, 13.735], ["Nb", 2.336, 4.256, 13.743], ["Nb", 0.0, 6.355, 14.649], ["Nb", 2.336, 8.88, 15.029], ["Nb", 2.336, 1.607, 15.047], ["Nb", 0.0, 3.952, 15.847], ["Nb", 2.336, 6.114, 16.166], ["Nb", 0.0, 8.525, 16.532], ["Nb", 0.0, 1.337, 16.836], ["Nb", 2.336, 3.559, 17.35], ["Nb", 0.0, 5.914, 17.81], ["Nb", 2.336, 8.221, 18.131], ["Nb", 2.336, 1.011, 18.49], ["Nb", 0.0, 3.282, 18.975], ["Nb", 2.336, 5.587, 19.397], ["Nb", 0.0, 7.916, 19.787], ["Nb", 0.0, 0.707, 20.15], ["Nb", 2.336, 2.986, 20.6], ["Nb", 0.0, 5.303, 21.006], ["Nb", 2.336, 7.622, 21.388], ["Nb", 2.336, 0.419, 21.801], ["Nb", 0.0, 2.716, 22.208], ["Nb", 2.336, 5.03, 22.636], ["Nb", 0.0, 7.326, 23.024], ["Nb", 0.0, 0.137, 23.439], ["Nb", 2.336, 2.442, 23.84], ["Nb", 0.0, 4.739, 24.252], ["Nb", 2.336, 7.044, 24.667], ["Nb", 0.0, 9.347, 25.062]], "upper_crystal": {"fills_the_heights_above_A": 25.26, "vectors_A": [[4.6718, 0.0, 0.0], [2.3359, 9.4884, 0.0], [2.3359, 2.3002, 0.4066]], "atoms_A": [["Nb", 0.0, 3.309, 18.957]]}}, "notes_on_the_results": {"doubts": ["In the transmission's longer slab r²SCAN leaves a force of 0.10 eV/Å on a relaxed atom."]}, "run_times": ["r²SCAN relaxation between two leads, in our DFT code (96 atoms): 427 s on 32 vCPUs (AMD EPYC 9755).", "r²SCAN transmission in our DFT code (136 atoms): 2,378 s on 32 vCPUs (AMD EPYC).", "PBEsol transmission in our DFT code (136 atoms): 1,841 s on 32 vCPUs (AMD EPYC 9755).", "LAK transmission in our DFT code (136 atoms): 6,022 s on 32 vCPUs (Intel Xeon)."]}